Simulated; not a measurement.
{"material": "amorphous As₁₈Ge₁₅Se₆₇", "nominal_atomic_percent": {"As": 18.0, "Ge": 15.0, "Se": 67.0}, "how_its_cells_were_made": "A learned potential (a NEP) cooled 6 melts of about 100 atoms (starting temperature 1200 K) at 0.7 K/ps, under 0.3 GPa, and another, PET-MAD, annealed them. VASP, in r²SCAN+rVV10 without spin, then relaxed each glass's atoms and volume at 0 K. The melts were cooled under a load, which was chosen to bring six trial glasses near their measured densities. So fast a quench leaves more disorder than a real glass has, and the composition may really crystallise or unmix.", "cell": "Number 1 of 6. One cell's values scatter about the glass's.", "atoms_in_the_cell": {"As": 18, "Ge": 15, "Se": 67}, "structure": {"method": "A learned potential's quench, last relaxed in r²SCAN+rVV10 by our DFT code.", "cubic_cell_side_angstrom": 14.416, "positions_angstrom": {"As": [[3.36, 7.42, 7.99], [0.05, 0.08, 6.63], [1.34, 10.98, 9.74], [11.01, 7.01, 14.19], [0.63, 11.42, 13.0], [9.76, 9.71, 6.95], [8.18, 12.7, 7.66], [6.95, 8.06, 9.16], [10.65, 5.78, 5.21], [12.41, 0.6, 9.03], [6.69, 4.64, 2.05], [0.78, 6.02, 0.23], [12.06, 10.18, 1.27], [2.23, 5.41, 10.58], [0.21, 12.33, 1.96], [8.64, 6.09, 14.15], [0.3, 4.66, 6.21], [13.53, 5.18, 12.17]], "Ge": [[4.11, 6.12, 0.76], [4.19, 3.7, 13.15], [11.61, 1.48, 13.87], [4.92, 9.16, 5.39], [0.08, 4.19, 3.06], [3.64, 11.31, 2.86], [11.33, 13.5, 2.36], [7.08, 1.38, 8.69], [6.35, 0.76, 14.28], [3.7, 12.97, 14.06], [8.5, 8.48, 12.03], [7.61, 4.81, 5.73], [11.18, 3.04, 11.24], [12.77, 7.71, 6.99], [3.24, 12.07, 7.11]], "Se": [[3.53, 3.78, 1.04], [2.96, 5.02, 8.29], [7.97, 3.53, 9.12], [5.79, 11.93, 3.76], [11.02, 2.54, 8.96], [4.94, 10.4, 7.39], [2.41, 3.24, 11.63], [10.83, 8.23, 1.89], [1.99, 4.3, 4.48], [1.63, 13.65, 13.2], [6.16, 3.71, 4.2], [2.13, 13.08, 3.25], [12.09, 0.46, 6.62], [5.22, 12.77, 12.25], [7.92, 1.83, 1.27], [3.68, 10.77, 0.57], [14.17, 7.38, 12.94], [11.52, 9.07, 5.47], [2.87, 12.82, 9.32], [5.03, 5.89, 12.99], [3.73, 1.44, 6.92], [12.98, 3.64, 4.78], [0.07, 2.63, 1.26], [2.34, 10.22, 11.86], [10.85, 9.54, 9.15], [7.61, 10.03, 10.48], [0.3, 1.36, 8.65], [2.97, 9.38, 4.06], [10.08, 0.6, 3.67], [7.43, 8.21, 14.13], [13.1, 1.84, 12.04], [13.92, 11.98, 10.93], [1.26, 11.05, 6.16], [8.46, 6.97, 5.34], [4.76, 6.89, 6.08], [11.28, 5.44, 11.37], [13.4, 13.84, 3.41], [13.72, 6.24, 2.14], [11.44, 13.61, 14.38], [7.13, 13.04, 13.6], [14.37, 5.13, 9.92], [9.6, 13.3, 9.52], [6.45, 4.77, 7.84], [8.98, 5.44, 2.03], [4.71, 1.42, 9.06], [13.13, 9.11, 8.85], [14.0, 10.12, 2.78], [4.7, 7.75, 9.99], [5.65, 6.83, 2.38], [7.95, 0.11, 2.91], [8.12, 6.57, 10.65], [11.45, 5.83, 7.49], [9.63, 3.61, 5.59], [7.94, 0.5, 6.67], [12.12, 3.02, 1.16], [10.81, 8.76, 12.54], [14.08, 12.2, 7.45], [7.76, 14.37, 10.48], [6.73, 9.79, 3.97], [10.39, 11.35, 2.56], [2.36, 7.66, 0.94], [4.4, 13.84, 5.94], [9.61, 2.28, 12.88], [9.91, 12.0, 6.17], [0.28, 7.07, 5.76], [5.99, 2.26, 12.48], [4.4, 0.29, 1.13]]}}, "density": {"method": "The volume that VASP's r²SCAN+rVV10 gave after the learned potential's quench.", "known_error": "It was about 4% under the measured density in 32 chalcogenide glasses and films.", "g_per_cm3": 4.28}, "thermal_conductivity": {"method": "Calculated by the harmonic theory of Allen and Feldman, in r²SCAN+rVV10 without spin, by our plane-wave PAW DFT code. That relaxed the cell's atoms again at its volume, to 0.003 eV/Å, and found its force constants by perturbation theory, at 300 eV and Γ. They were interpolated to 4×4×4 wavevectors, with the long-ranged forces of the Born charges. A mode's diffusivity sums its couplings to the others by the heat flux, and we gave that sum's delta function a Gaussian's standard deviation of 0.39 meV, which is four spacings of the lower half of the modes. The modes have Bose–Einstein statistics, and the structure is frozen at every temperature. Anharmonicity, the long free paths of sound waves, any electrons' heat and a film's interfaces are left out.", "known_error": "It usually reads low, and it failed its check on changes. For about 35 chalcogenide glasses and films at room temperature, it gave a median of about 0.75 of the measured value, and 0.6 to 1.15 for eight in ten. Most bulk selenides read about 0.7, as did Ge₂Sb₂Te₅, the best-measured film, while one laboratory's films and two Te-rich glasses mostly read high. It followed the changes among bulk Ge–Ga–Se glasses, but among like tellurides it did worse than assuming none. Other temperatures are unchecked, and many such glasses soften or crystallise below 600 K.", "at_300_k_w_per_m_k": 0.136, "along_x_y_and_z_at_300_k_w_per_m_k": [0.138, 0.136, 0.133], "by_temperature_w_per_m_k": {"100 K": 0.121, "150 K": 0.129, "200 K": 0.133, "250 K": 0.134, "300 K": 0.136, "400 K": 0.137, "500 K": 0.137, "600 K": 0.137}}, "dielectric_response": {"method": "Perturbation theory in r²SCAN+rVV10 by our DFT code, on one shifted k-point, with the ions' part from the harmonic modes at Γ. One soft mode can dominate that part in a cell.", "known_error": "These weren't checked against measurements, and defect levels in a quenched cell's gap can inflate them. In 99 chalcogenide cells the electronic constant was a median 6% above that of a method in VASP, and the static one 9%.", "electronic_dielectric_constant": 6.65, "static_dielectric_constant": 8.62, "mean_born_charges_e": {"As": 1.65, "Ge": 2.35, "Se": -0.97}}, "run_times": ["r²SCAN+rVV10 relaxation, perturbation theory with a field and Allen–Feldman sums in our DFT code (100 atoms): 1,436 s on 16 vCPUs (AMD EPYC)."]}